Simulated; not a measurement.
{"material": "amorphous Hf₅₈Sr₄₂ oxynitride with 35% N", "nominal_atomic_percent": {"Hf": 24.74, "N": 20.07, "O": 37.28, "Sr": 17.91}, "how_its_cells_were_made": "The learned potential PET-MAD-S 1.6 cooled 6 melts of about 100 atoms (starting temperature 4400 to 4500 K) at 98 to 99 K/ps, with its pressure corrected to DFT's, to 45% of their starting temperature, and then to 300 K in a few ps. VASP, in r²SCAN+rVV10 without spin, then relaxed each glass's atoms and volume at 0 K. Springs kept the hot anions from pairing. So fast a quench leaves more disorder than a real glass has, and the composition may really crystallise or unmix.", "cell": "Number 6 of 6. One cell's values scatter about the glass's.", "atoms_in_the_cell": {"Hf": 25, "N": 20, "O": 37, "Sr": 17}, "structure": {"method": "A learned potential's quench, last relaxed in r²SCAN+rVV10 by our DFT code.", "cubic_cell_side_angstrom": 11.433, "positions_angstrom": {"Hf": [[11.25, 0.46, 6.07], [6.04, 10.02, 0.03], [7.9, 7.25, 5.13], [1.14, 3.45, 4.61], [8.77, 3.26, 9.6], [8.47, 0.79, 0.3], [8.48, 11.16, 3.9], [4.02, 10.45, 8.87], [5.95, 0.97, 2.49], [0.44, 1.21, 1.56], [5.74, 1.21, 6.12], [6.5, 4.13, 7.38], [10.57, 6.58, 10.37], [0.37, 9.88, 3.34], [1.08, 3.86, 10.26], [0.67, 6.74, 1.58], [6.57, 3.44, 0.73], [8.44, 6.57, 8.06], [6.44, 1.25, 9.48], [4.28, 3.72, 9.59], [5.81, 9.35, 4.36], [10.64, 4.57, 7.7], [5.41, 7.46, 7.33], [10.93, 6.39, 4.72], [2.92, 1.59, 7.54]], "N": [[1.39, 2.36, 0.21], [6.32, 1.05, 0.28], [3.79, 8.53, 8.37], [6.61, 3.37, 9.44], [4.11, 0.07, 6.72], [10.63, 10.89, 7.58], [8.64, 4.14, 7.51], [4.72, 3.8, 0.11], [11.27, 4.5, 5.75], [10.89, 3.15, 9.1], [6.89, 6.01, 6.53], [9.01, 5.46, 9.79], [1.48, 1.86, 6.0], [1.53, 10.99, 2.07], [8.98, 6.0, 3.93], [6.38, 0.11, 4.4], [6.31, 8.89, 6.22], [8.52, 1.15, 9.73], [0.41, 7.92, 3.21], [9.57, 7.24, 6.44]], "O": [[9.98, 7.05, 0.9], [5.68, 8.11, 0.3], [4.37, 1.56, 9.43], [2.68, 6.69, 1.6], [7.97, 9.17, 3.98], [2.36, 3.22, 8.69], [7.26, 5.27, 1.11], [3.92, 10.17, 10.94], [2.74, 5.07, 10.25], [6.38, 3.01, 2.64], [10.06, 10.47, 2.79], [0.22, 5.12, 0.2], [6.96, 0.84, 7.5], [2.23, 0.08, 8.78], [8.15, 0.92, 2.4], [0.38, 5.89, 8.79], [0.81, 7.89, 11.25], [4.05, 1.5, 2.53], [3.77, 9.35, 4.08], [4.06, 6.75, 6.02], [6.04, 10.59, 9.44], [6.98, 7.68, 8.77], [1.12, 7.15, 5.88], [0.21, 2.35, 3.19], [8.66, 2.94, 0.3], [4.97, 5.37, 8.5], [4.62, 2.85, 7.14], [8.06, 10.12, 0.24], [10.5, 0.42, 0.36], [6.59, 3.13, 5.59], [0.88, 10.44, 5.17], [6.1, 7.35, 3.76], [2.92, 4.28, 4.23], [9.8, 8.12, 9.35], [9.53, 0.9, 5.12], [0.46, 5.25, 3.13], [5.58, 10.35, 2.01]], "Sr": [[3.08, 7.4, 10.52], [3.52, 1.04, 0.2], [2.77, 9.1, 6.2], [5.57, 4.86, 4.18], [2.52, 5.51, 7.34], [2.86, 4.12, 1.62], [2.96, 0.37, 4.24], [6.37, 6.18, 10.54], [10.37, 9.43, 0.29], [8.87, 3.38, 4.99], [7.7, 7.58, 1.91], [3.42, 9.16, 1.72], [2.77, 6.78, 4.07], [11.34, 0.75, 9.5], [11.36, 8.51, 7.57], [8.12, 10.1, 8.08], [9.61, 4.68, 1.71]]}}, "density": {"method": "The volume that VASP's r²SCAN+rVV10 gave after the learned potential's quench.", "known_error": "It was 4% from the measured density (root mean square) in 45 oxide glasses and dense films.", "g_per_cm3": 7.58}, "thermal_conductivity": {"method": "Calculated by the harmonic theory of Allen and Feldman, in r²SCAN+rVV10 without spin, by our plane-wave PAW DFT code. That relaxed the cell's atoms again at its volume, to 0.003 eV/Å, and found its force constants by perturbation theory, at 500 eV and Γ. They were interpolated to 4×4×4 wavevectors, with the long-ranged forces of the Born charges. A mode's diffusivity sums its couplings to the others by the heat flux, and we gave that sum's delta function a Gaussian's standard deviation of 0.91 meV, which is four spacings of the lower half of the modes. The modes have Bose–Einstein statistics, and the structure is frozen at every temperature. Anharmonicity, the long free paths of sound waves, any electrons' heat and a film's interfaces are left out.", "known_error": "It usually reads low, and it failed its check on films. For about 55 bulk oxide glasses at room temperature, it gave a median 0.8 of the measured value, and 0.65 to 1.1 for eight in ten. About a quarter of those were measured as diffusivities, which we multiplied by our own heat capacities. For 19 oxide and nitride films the median was 0.8 too, but that range was 0.5 to 1.6, and it predicted the changes between one laboratory's films no better than assuming none. In–Zn and In–Ga–Zn oxides read 0.45 to 0.75, and no oxide of Hf or Zr could be checked. Other temperatures are nearly unchecked, and the cold values can be much lower still, as Si₃N₄'s was at 100 K.", "at_300_k_w_per_m_k": 0.702, "along_x_y_and_z_at_300_k_w_per_m_k": [0.7, 0.659, 0.749], "by_temperature_w_per_m_k": {"100 K": 0.408, "150 K": 0.523, "200 K": 0.604, "250 K": 0.662, "300 K": 0.702, "400 K": 0.752, "500 K": 0.779, "600 K": 0.796}}, "dielectric_response": {"method": "Perturbation theory in r²SCAN+rVV10 by our DFT code, on a shifted 2×2×2 mesh, with the ions' part from the harmonic modes at Γ. One soft mode can dominate that part in a cell.", "known_error": "These weren't themselves checked against measurements. In 356 oxide cells both constants were a median 2% above those of a method in VASP, whose static constant erred by about 25% against measured oxides. That one was 1.6 to 1.8 times too high for five of nine films with much La or Zr, and only 0.4 to 0.6 of the four highest measured constants, those of Nb₂O₅, SrTa₂O₆, LaLuO₃ and a bismuth borate.", "electronic_dielectric_constant": 4.64, "static_dielectric_constant": 21.6, "mean_born_charges_e": {"Hf": 4.33, "N": -3.01, "O": -2.48, "Sr": 2.57}}, "run_times": ["r²SCAN+rVV10 relaxation, perturbation theory with a field and Allen–Feldman sums in our DFT code (99 atoms): 837 s on 16 vCPUs (AMD EPYC)."]}